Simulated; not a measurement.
{"molecule": "BCl2(NC4H8)", "what": "The cross section and rate for the ionisation of dichloro(pyrrolidino)borane by electrons, with its polarisability, in the gas", "formula": "C4H8BCl2N", "ligands": {"NC4H8": "pyrrolidino"}, "about": "Each species is calculated as one molecule in vacuum, in its lowest form found. Molecules are chosen to fill series, and some have never been made.", "series": ["The ions of MCl2(NC4H8), in the gas", "The ions of BCl2X, in the gas"], "method": {"structure": "The lowest form found of the neutral, a singlet, from starts that the learned potential OrbMol-v2 proposed. It was relaxed in ωB97X-D3(BJ), in PySCF.", "cross_section": "The binary-encounter-Bethe (BEB) model of Kim and Rudd (Phys. Rev. A 50, 3954), a formula with no fitted constant, on the binding and kinetic energies of Hartree–Fock orbitals from PySCF 2.15.1. Those are in def2-TZVP. The level with the largest share (99%) of the orbital that ωB97X-D3(BJ)'s ion lacks is moved to ωB97M-V's vertical ionisation energy, as is any that lies above that, and the others keep Hartree–Fock's energies, which are often too deep. The rates depend strongly on those levels, so they're rougher than the peak. It's the total over all the ions that a collision gives, but leaves out excitation followed by autoionisation. Orbitals of like energies are listed together. Atoms beyond Ne have that basis uncontracted, and SBKJC core potentials, after Huo and Kim (Chem. Phys. Lett. 319, 576). Ionisation from those cores is left out.", "on_G₀W₀'s_levels": "The same sum, on ωB97X-D3(BJ)'s orbitals in that basis, with their binding energies from PySCF's G₀W₀ (density-fitted, by analytic continuation), and with no level moved. Each estimates a band of the photoelectron spectrum, without spin–orbit coupling, though beyond about 20 eV a real band often breaks up into satellites. Levels that DFT puts deeper than 40 eV only keep DFT's energies, and are marked so. A level's make-up is Löwdin's, in the free atoms' orbitals.", "dipole_and_polarisability": "ωB97M-V without its VV10 term, in PySCF, with all electrons in x2c-TZVPPall and diffuse functions. The polarisability is the electronic part alone, from the dipole in small static fields."}, "checks_against_measurements": ["On 13 measured peak cross sections of main-group molecules (etchants, CO2 and halides of Si, Ga, Ge and Sn), BEB on Hartree–Fock's levels is off by a mean of 1.54 Å² (20.6%), and it misses the limits that were set beforehand (20% in values, 50% in their differences, and 85% of those with the right sign). Its mean signed error is -9.8%, and its largest is 3.71 Å². Its differences between related molecules are 38% off, and 10 of the 11 that are clearly not zero have the right sign. On those 13, BEB on G₀W₀'s levels is off by 22.7%, and misses the limits too. On 7 more (alcohols, oxides of nitrogen and C2H2), which are too few to judge, the two are off by 12.5% and 20.6%, or 16.1% and 19.5% with a rough value for SiMe4.", "The rates, and the cross sections away from the peak, aren't checked.", "On 240 measured photoelectron bands up to 20 eV, of 50 small closed-shell molecules with no metal (matched in order), G₀W₀ is off by a mean of 0.24 eV (1.6%) and at most 1.0 eV, which passes the limit of 3% that was set beforehand. On 58 measured first bands of closed shells, many with heavy atoms, G₀W₀ is off by a mean of 0.15 eV (1.3%) and at most 0.5 eV, which passes the limit of 3% that was set beforehand. Radicals' aren't checked.", "On 16 measured polarisabilities (of hydrides, halides, three metallocenes and OsO4), ωB97M-V is off by a mean of 0.31 Å³ (3.6%), which passes the limit of 6% that was set beforehand, as do its trends. It had no case like this one, so this counts as unchecked."], "vertical_ionisation_energy_eV": {"ωB97M-V": 9.26, "PBE0-D3(BJ)": 9.08, "r²SCAN-D4": 8.92, "B2GP-PLYP-D3(BJ)": 9.29, "CCSD(T)": 9.41}, "Hartree–Fock_orbitals_[binding_eV,kinetic_eV,electrons]": [[10.4, 39.3, 2, "moved to the ionisation energy"], [11.9, 26.2, 2], [12.3, 24.0, 2], [12.7, 27.1, 2], [13.2, 29.3, 2], [13.6, 24.1, 2], [13.6, 33.9, 4], [14.3, 33.6, 2], [15.1, 35.8, 2], [15.5, 28.4, 2], [16.2, 31.9, 2], [16.3, 26.6, 2], [17.1, 26.8, 2], [18.6, 24.9, 2], [19.7, 32.0, 2], [22.1, 34.8, 2], [22.8, 40.1, 2], [27.1, 37.6, 2], [28.6, 39.3, 2], [29.5, 15.7, 2], [30.5, 17.7, 2], [34.0, 44.6, 2], [209.2, 296.7, 2], [306.2, 435.9, 8], [423.7, 601.8, 2]], "BEB_cross_section_Å²": {"10 eV": 0.102, "12 eV": 0.402, "15 eV": 1.96, "20 eV": 6.07, "30 eV": 12.3, "50 eV": 17.8, "70 eV": 19.0, "100 eV": 18.6, "200 eV": 14.7, "500 eV": 8.61, "1000 eV": 5.21}, "its_peak": {"eV": 76, "Å²": 19.0}, "BEB_rate_coefficient_for_Maxwellian_electrons_m³_per_s": {"kT = 2 eV": {"value": 3.3e-16, "with_the_methods'_highest_and_lowest_ionisation_energies": [3.1e-16, 3.7e-16]}, "kT = 3 eV": {"value": 3e-15, "with_the_methods'_highest_and_lowest_ionisation_energies": [2.9e-15, 3.1e-15]}, "kT = 5 eV": {"value": 2.1e-14, "with_the_methods'_highest_and_lowest_ionisation_energies": [2.1e-14, 2.2e-14]}, "kT = 10 eV": {"value": 1.2e-13, "with_the_methods'_highest_and_lowest_ionisation_energies": [1.2e-13, 1.2e-13]}}, "on_G₀W₀'s_levels": {"G₀W₀_levels_[binding_eV,kinetic_eV,electrons,make-up]": [[9.6, 40.1, 2, "54% N 2p"], [11.2, 26.4, 2, "96% Cl 3p"], [11.6, 24.3, 2, "97% Cl 3p"], [11.9, 27.5, 2, "85% Cl 3p"], [12.5, 29.8, 2, "50% C 2p, 46% H 1s"], [12.7, 35.8, 2, "78% C 2p"], [12.8, 29.0, 4, "40% Cl 3p, 36% C 2p"], [13.4, 34.1, 2, "38% Cl 3p, 31% C 2p"], [13.9, 37.0, 2, "43% C 2p"], [14.5, 28.6, 2, "38% C 2p, 23% H 1s"], [15.1, 32.7, 2, "31% C 2p, 23% N 2p"], [15.2, 27.2, 2, "65% C 2p, 31% H 1s"], [15.9, 27.3, 2, "56% Cl 3p"], [17.2, 25.3, 2, "60% C 2p"], [18.0, 32.0, 2, "38% C 2p, 21% N 2p"], [19.9, 35.8, 2, "30% C 2p, 29% C 2s"], [20.3, 41.3, 2, "27% C 2s, 21% H 1s"], [23.8, 38.6, 2, "52% C 2s, 21% H 1s"], [24.8, 40.6, 2, "40% C 2s"], [24.9, 15.9, 2, "76% Cl 3s, 21% B 2p"], [25.8, 18.0, 2, "66% Cl 3s"], [29.0, 44.8, 2, "37% N 2s, 27% C 2s"], [188.4, 296.3, 2, "99% B 1s", "DFT's"], [280.3, 435.5, 8, "99% C 1s", "DFT's"], [392.7, 601.3, 2, "100% N 1s", "DFT's"]], "BEB_cross_section_Å²": {"10 eV": 0.0454, "12 eV": 0.443, "15 eV": 2.63, "20 eV": 7.44, "30 eV": 14.5, "50 eV": 20.2, "70 eV": 21.3, "100 eV": 20.6, "200 eV": 16.2, "500 eV": 9.4, "1000 eV": 5.67}, "its_peak": {"eV": 72, "Å²": 21.3}, "BEB_rate_coefficient_for_Maxwellian_electrons_m³_per_s": {"kT = 2 eV": 3.9e-16, "kT = 3 eV": 3.6e-15, "kT = 5 eV": 2.6e-14, "kT = 10 eV": 1.4e-13}, "agreement": "Its first level, at 9.63 eV, is 4% above ωB97M-V's vertical ionisation energy. Its peak is 12% above that on Hartree–Fock's levels, and its rate at kT = 3 eV is 23% above theirs."}, "in_ωB97M-V": {"dipole_moment_D": 3.64, "mean_polarisability_Å³": 14.3}, "atoms_in_ωB97X-D3(BJ)_Å": "B 0.000 0.000 0.000; Cl 1.478 0.932 -0.282; Cl -1.429 0.389 -0.968; C 0.659 -2.726 2.416; C -0.853 -2.537 2.557; C -1.226 -1.817 1.261; N -0.037 -1.003 0.949; C 1.107 -1.406 1.786; H 1.169 -2.931 3.368; H 0.873 -3.563 1.730; H -1.073 -1.893 3.425; H -1.404 -3.479 2.689; H -1.414 -2.536 0.446; H -2.118 -1.182 1.357; H 1.296 -0.640 2.558; H 2.019 -1.500 1.180", "run_times": ["ωB97X-D3(BJ) relaxations of a neutral species, with its vibrations, and its single points in four functionals and with spin–orbit coupling, and its ions at that structure, its Hartree–Fock orbitals and its dipole in small fields, in PySCF (16 atoms): 777 s on 8 vCPUs (AMD EPYC).", "ωB97X-D3(BJ) single points of a neutral and its cation, with the neutral's Hartree–Fock orbitals and G0W0 levels, in PySCF (16 atoms): 129 s on 8 vCPUs (AMD EPYC)."]}